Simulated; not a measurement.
{"formula": "PtSe2", "space_group": "P-3m1", "property": "an insulator's quasiparticle gap, as photoemission measures it", "method": {"name": "G₀W₀, starting from the crystal as relaxed in r²SCAN", "program": "dft", "settings": {"start": "HSE06"}, "as_run": ["G₀W₀ from HSE06, by the DFT code, on the structure that r²SCAN relaxed in the DFT code, with the screening's full dependence on frequency and without spin–orbit coupling or phonons."], "by_quantity": ["band gap, least direct gap: G₀W₀ from HSE06"], "in_general": "One step of many-body perturbation theory corrects a starting functional's band edges for screened exchange and correlation. Excitons, phonons and spin–orbit coupling, which usually lower absorption edges, are left out. Started from r²SCAN it averaged 0.1 eV above 24 simple solids' measured gaps, and started from HSE06 0.3, scattering by 0.2. Those tests extrapolated the basis, where this calculation takes the DFT code's correction for it, and their errors needn't hold where compact d or f levels form a band edge. The DFT code calculates the quasiparticle levels. Our own scripts extrapolate them in k-points, apply the DFT code's correction for the incomplete basis, interpolate the corrections onto the crystal's denser bands, and for heavy atoms may estimate spin–orbit coupling from its effect in r²SCAN."}, "notes": ["G₀W₀ from HSE06, by the DFT code, on the structure that r²SCAN relaxed in the DFT code, with the screening's full dependence on frequency and without spin–orbit coupling or phonons."], "caution": "Some of these results are doubtful; see the notes after them.", "values": {"band_gap_by_G₀W₀_from_HSE06_in_eV": 0.93, "least_direct_gap_by_G₀W₀_from_HSE06_in_eV": 1.36, "excess_of_the_least_direct_gap_over_the_band_gap_by_G₀W₀_from_HSE06_in_eV": 0.43}, "structure": {"cell": {"a": 3.717, "c": 5.831}, "sites": [["Pt", "1a", 0, 0, 0], ["Se", "2d", "1/3", "2/3", 0.2249]], "relaxed_in": "r²SCAN", "starting_structure": "a measured one from the Crystallography Open Database"}, "notes_on_the_results": {"notes": ["Band gap by G₀W₀: 0.93 eV, indirect, from a point near k = (0.01, 0.09, 0.01) to a point near k = (0, 0.27, 0.32). The least direct gap is 1.36 eV, at a point near k = (0, 0.25, 0.26). Here k is in the reciprocal axes of the conventional cell.", "In HSE06, G₀W₀'s two edge states lie 0.84 eV apart. With bare exact exchange in place of HSE06's exchange and correlation they would lie 4.8 eV apart, so screening takes back 3.9 eV. The quasiparticles' weights Z are 0.77 at the top and 0.78 at the bottom.", "Convergence: 243 k-points, with the screening and the empty bands cut off at 100 eV, give an unconverged 1.16 eV between the final edge states. Extrapolating the mesh, from 108 and 243 points, changes that by −0.01 eV. The DFT code's own correction for the incomplete basis, taken from two further runs on that finer mesh, one without it and one with it and with the program's own choice of bands and screening cutoff, changes those states' separation by −0.21 eV. An edge lies between the mesh's points, where the correction is interpolated. The numerical error is about ±0.25 eV, mostly from the basis. That error's share from the basis isn't measured for this crystal, but is taken as 40% of the correction, and at least 0.25 eV.", "The compact d levels of Pt converge very slowly with the basis in GW, so where they form a band edge, the gap rests on the DFT code's correction for that basis, and may be off by a few tenths of an eV. But its accuracy isn't established for Pt, where the error may be larger. Spin–orbit coupling changes r²SCAN's gap by under 0.02 eV."], "on_the_method": {"caveats": ["The compact d levels of Pt converge very slowly with the basis in GW, so where they form a band edge, the gap rests on the DFT code's correction for that basis, and may be off by a few tenths of an eV. But its accuracy isn't established for Pt, where the error may be larger.", "An edge lies between the mesh's points, where the correction is interpolated. The numerical error is about ±0.25 eV, mostly from the basis. That error's share from the basis isn't measured for this crystal, but is taken as 40% of the correction, and at least 0.25 eV."], "uncertainty_of_the_calculation": {"band gap": "0.25 eV"}}}, "run_times": {"this_calculation": ["G₀W₀@HSE06 quasiparticle energies with their ground state (3 atoms, 108 k-points, 183 bands, 100 eV screening cutoff): 2.7 min on 4 vCPUs (AMD EPYC).", "G₀W₀@HSE06 quasiparticle energies with their ground state (3 atoms, 243 k-points, 183 bands, 100 eV screening cutoff): 3.8 min on 16 vCPUs (Intel Xeon).", "G₀W₀@HSE06 quasiparticle energies without the basis correction, with their ground state (3 atoms, 243 k-points, 183 bands, 100 eV screening cutoff): 48 s on 16 vCPUs (Intel Xeon).", "G₀W₀@HSE06 quasiparticle energies with the basis correction, with their ground state (3 atoms, 243 k-points, 131 bands, 100 eV screening cutoff): 35 s on 16 vCPUs (Intel Xeon).", "r²SCAN single point with band energies, 2 runs (3 atoms, 450 k-points): 3 s (bands at 42 k-points) and 3 s (bands at 5 k-points) on 4 vCPUs (AMD EPYC).", "r²SCAN+SOC single point with band energies (3 atoms, 243 k-points, with a search for the band edges over many further k-points): 42 s on 4 vCPUs (AMD EPYC).", "Together these used 97 vCPU-minutes."]}}